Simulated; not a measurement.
{"formula": "Na4TeO5", "space_group": "P-1", "property": "electronic permittivity and Born charges", "method": {"name": "HSE06 perturbation theory, with the ions held, on the structure from r²SCAN", "program": "dft", "known_error": "In our tests of HSE06 on 19 crystals without moments, the electronic permittivity was typically 2% from the measured one, and at worst 35% too low."}, "notes": ["The indices and the reflectance, at normal incidence, hold well below the gap and above the vibrations, and the polarisability is by Clausius and Mossotti's relation. A single permittivity is a mean over directions, and the single index and the reflectance follow from the mean electronic permittivity. The principal indices are listed lowest first, and the birefringence is their spread.", "Tensors have x along a and y in the plane of a and b, and a Born tensor is that of the atom at its site's listed position, with a row for each direction of the field. An element's sites are numbered in the structure's order.", "The structure's stability wasn't tested in HSE06.", "The values leave out spin–orbit coupling.", "The remaining notes are on the crystal's structure and ground state.", "The gap in r²SCAN is typically 20 to 30% too narrow, by our tests."], "values": {"electronic_permittivity": 2.77, "refractive_index": 1.67, "principal_refractive_indices": [1.629, 1.661, 1.705], "birefringence": 0.076, "reflectance_below_the_gap": 0.062, "electronic_polarisability_Å3_per_formula_unit": 10.8, "electronic_permittivity_tensor": [[2.73, 0.05, 0.01], [0.05, 2.7, -0.06], [0.01, -0.06, 2.89]], "born_charges_e": [{"site": "Na1", "mean": 0.96, "tensor": [[1.32, -0.1, -0.04], [-0.05, 0.71, -0.05], [-0.01, -0.06, 0.84]]}, {"site": "Na2", "mean": 1.11, "tensor": [[0.87, -0.05, 0.2], [-0.06, 1.22, 0.05], [0.21, 0.1, 1.24]]}, {"site": "Na3", "mean": 1.06, "tensor": [[1.02, 0.06, 0.01], [0.01, 1.31, 0.12], [0.04, 0.05, 0.86]]}, {"site": "Na4", "mean": 1.02, "tensor": [[1.13, 0, 0.01], [-0.01, 0.75, -0.15], [0.01, -0.13, 1.19]]}, {"site": "Na5", "mean": 1.15, "tensor": [[1.1, 0.02, -0.1], [0.04, 1.27, 0.07], [-0.14, 0.11, 1.09]]}, {"site": "Te", "mean": 4.27, "tensor": [[4.01, 0.15, 0.01], [0.21, 3.84, -0.33], [0.01, -0.35, 4.97]]}, {"site": "O1", "mean": -1.65, "tensor": [[-1.9, -0.39, -0.15], [-0.39, -1.6, -0.05], [-0.2, -0.1, -1.46]]}, {"site": "O2", "mean": -1.67, "tensor": [[-1.53, 0.32, -0.23], [0.29, -1.84, 0.38], [-0.2, 0.34, -1.64]]}, {"site": "O3", "mean": -1.65, "tensor": [[-1.94, -0.45, -0.09], [-0.43, -1.62, -0.06], [-0.05, 0.01, -1.39]]}, {"site": "O4", "mean": -1.73, "tensor": [[-1.55, 0.16, 0.36], [0.13, -1.47, -0.26], [0.38, -0.27, -2.18]]}, {"site": "O5", "mean": -1.84, "tensor": [[-1.43, 0.22, 0.09], [0.21, -1.61, 0.29], [0.06, 0.32, -2.48]]}]}, "structure": {"cell": {"a": 5.673, "b": 5.7, "c": 8.502, "alpha": 101.64, "beta": 108.89, "gamma": 102.53}, "sites": [["Na", "1a", 0, 0, 0], ["Na", "1g", 0, 0.5, 0.5], ["Na", "2i", 0.1878, 0.4825, 0.9009], ["Na", "2i", 0.1969, 0.0031, 0.4009], ["Na", "2i", 0.3833, 0.5038, 0.3035], ["Te", "2i", 0.4011, 0.9944, 0.7967], ["O", "2i", 0.0659, 0.7771, 0.7603], ["O", "2i", 0.2428, 0.2099, 0.6861], ["O", "2i", 0.2579, 0.7862, 0.1541], ["O", "2i", 0.4096, 0.7752, 0.5979], ["O", "2i", 0.4239, 0.1933, 0.0378]], "relaxed_in": "r²SCAN", "starting_structure": "a measured one from the Crystallography Open Database"}, "ground_state": {"method": "r²SCAN", "program": "dft", "energy_above_hull_meV_per_atom": 0, "magnetic_order": "none"}, "run_times": {"this_property": ["HSE06 single point (20 atoms, 12 k-points): 17 s on 16 vCPUs (Intel Xeon).", "HSE06 DFPT permittivity and Born charges with their ground state (20 atoms, 12 k-points, further k-points of its own for the field's response): 2.4 min on 16 vCPUs (Intel Xeon).", "Together these used 43 vCPU-minutes."]}}